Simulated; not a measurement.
{"step": "CH3CH2CH2* → CH3CH2CH* + H*", "face": "NiSi(010)", "about": "Part of a network of reactions for the thermal atomic layer deposition of NiSi on itself. The slab was cut from the crystal at rev-vdW-DF2's lattice (a = 5.156, b = 3.364, c = 5.600 Å), and is 6.7 Å thick, with its lowest 40% of atoms held and Ni and Si outermost. In rev-vdW-DF2 its surface energy is 16% above that of the lowest face that was tried, (111), at chemical potentials midway between those of the film's equilibria with its two neighbouring solids. In rev-vdW-DF2's tests of this slab with Cl, CO and an adatom, a finer k-mesh than the energies' moved an energy of adsorption by up to 0.01 eV (0.9%), a wider cell (where the site was the same) by 0.05 eV (3.9%), and more held layers by 0.03 eV (2.3%), where the percentages are of those energies' mean size. Large adsorbates in the wide cell also shift the top atoms sideways, by up to 0.5 Å, which those tests don't cover. ", "method": "Plane-wave PAW DFT in our DFT code. rev-vdW-DF2 made the structures and vibrations, from starts that learned potentials proposed, and r²SCAN+rVV10, optB88-vdW and RPBE are single points on those structures. optB88-vdW is close kin to rev-vdW-DF2, so their agreement shows little, and RPBE has no dispersion, so it binds large fragments too weakly. A star marks what is adsorbed. Each fragment is alone in its cell on a clean face, where a film that grows is crowded and rough. Energies are electronic, with no zero-point energy unless they say so. The slab is Ni40Si40, with its lowest 32 atoms held, in a cell of 1.16 nm² by 25 Å, with a dipole correction. Its k-mesh is 2×2 shifted for structures and 3×3 shifted for energies, which are extrapolated from a Gaussian smearing of 0.2 eV. Each energy had a search for lower electronic states. rev-vdW-DF2's also tested for a magnet, and the other methods have spin only where it found one. Wavenumbers are with the slab held still, so by the reduced mass the stretch of a bond to one of its atoms is too low, by up to about half where that atom is much the lighter. Reactants and products are each at their lowest found, and apart, from runs that aren't among those timed here. Atoms count as bonded within 1.22 times the sum of their covalent radii plus 0.1 Å, and hollows of different stacking aren't told apart.", "search": "The learned potential PET-MAD began 18 scans and 40 guesses with the bonds half made, and refined the lowest, which it also tried at 24 other places. Another learned potential climbed from 32 copies of the lowest tops. DFT tried 4 of the lowest paths, and a lower one may exist. Moves between sites and conformers are taken to be faster than the step. One calculator jumped between all these structures, which is the likely cause of any warning on its trajectory's energy.", "known_errors": ["Against 15 barriers of small molecules on Ru, Rh, Ir and NiAl, derived from measurements (three are those of functionals that match molecular beams, one of them RPBE), the mean absolute error was 0.41 eV (46% of the mean size) in rev-vdW-DF2, 0.50 (55%) in r²SCAN+rVV10, 0.35 (39%) in optB88-vdW and 0.16 (18%) in RPBE. On average rev-vdW-DF2 put the 7 from the gas 0.56 eV (77%) too low, the 5 splittings on the surface 0.29 eV (31%) too low and the 3 recombinations 0.28 eV (22%) too high. In rev-vdW-DF2, 29 differences between them of over 0.2 eV (0.87 on average) were 58% off, and 86% had the right sign. So rev-vdW-DF2 missed our pass mark (0.2 eV and 25%, with differences under 50% off and 85% right in sign). RPBE met it. Trends between faces are barely tested. No measured case had a halogen, a precursor or a large ligand, or was on Mo or a silicide.", "A random 162 steps were searched again on PET-MAD alone, about three times as hard and from another seed. In rev-vdW-DF2 its top was over 0.1 eV lower (about 14% of a typical barrier) in 24, and that much higher in 11. Only 10 of the lower ones were converged saddles that lead to the products, and those were at most 0.5 eV lower.", "As a test of the program alone, VASP made r²SCAN+rVV10 single points on the same structures for 1099 steps of smaller fragments without spin. Its barriers differed from our DFT code's by a mean 0.004 eV (0.6% of their mean size), and by at most 0.03."], "outcome": "The top is a saddle that was converged on DFT's forces, with a negative curvature along its mode. DFT relaxations from its two sides gave the structures before and after it. Those could stop at 0.05 eV/Å, so either may be a shelf and no true minimum.", "top_above_the_reactants_eV": {"rev-vdW-DF2": 1.31, "r²SCAN+rVV10": 1.37, "optB88-vdW": 1.32, "RPBE": 1.38, "range": "0.07 eV, 5% of their mean size (0.06 eV without RPBE)"}, "reaction_energy_eV": {"rev-vdW-DF2": -0.08, "r²SCAN+rVV10": -0.17, "optB88-vdW": -0.07, "RPBE": 0.0, "range": "0.17 eV, of values near zero (0.10 eV without RPBE)", "signs": "too near zero to tell"}, "rates": {"about": "By transition-state theory, at kT/h over the highest in free energy of the top and the two sides, with no tunnelling, diffusion or count of equivalent paths. Where two fragments meet, a constant is per site, and is to be multiplied by both coverages. The adsorbate's atoms vibrate harmonically on a rigid slab, with imaginary modes and those under 50 cm⁻¹ raised to that, which understates the entropy of what is loosely bound.", "°C": [200, 300, 400], "forward": {"rev-vdW-DF2_zero_point_change_to_the_top_eV": -0.19, "rev-vdW-DF2_prefactor_over_the_top_at_300_°C_per_s": "8.0e+12", "log10_rate_constant_per_s": {"rev-vdW-DF2": [0.9, 3.1, 4.6], "r²SCAN+rVV10": [0.2, 2.5, 4.1], "optB88-vdW": [0.8, 3.0, 4.5], "RPBE": [0.2, 2.5, 4.1], "range": [0.7, 0.6, 0.5], "range_without_RPBE": [0.7, 0.6, 0.5]}}, "backward": {"rev-vdW-DF2_zero_point_change_to_the_top_eV": -0.08, "rev-vdW-DF2_prefactor_over_the_top_at_300_°C_per_s": "1.1e+13", "log10_rate_constant_per_s": {"rev-vdW-DF2": [-0.8, 1.6, 3.4], "r²SCAN+rVV10": [-2.6, 0.2, 2.2], "optB88-vdW": [-0.9, 1.6, 3.3], "RPBE": [-0.8, 1.6, 3.4], "range": [1.8, 1.4, 1.2], "range_without_RPBE": [1.8, 1.4, 1.2]}}}, "in_rev-vdW-DF2": {"apart": {"CH3CH2CH2*": "C to 1 Si", "CH3CH2CH*": "C to 2 Si", "H*": "H to 1 Si"}, "along_the_path": {"before": {"eV_against_the_top_on_the_structures_mesh": -1.25, "parting_C1–H3_Å": 1.11, "bonded": "C to 1 Si"}, "top": {"eV_against_the_top_on_the_structures_mesh": 0.0, "parting_C1–H3_Å": 1.96, "bonded": "C to 1 Si; H to 1 Si"}, "after": {"eV_against_the_top_on_the_structures_mesh": -1.38, "parting_C1–H3_Å": 4.08, "bonded": "C to 2 Si; H to 1 Si"}}, "at_the_top": {"bonds_to_the_slab_Å": {"C1–Si(s)": [1.84], "H3–Si(s)": [1.55]}, "own_bonds_Å": {"C1–C4": 1.48, "C4–C7": 1.52}, "bader_charge_e": -1.2, "bader_charges_e": {"C1": -0.79, "C4": 0.04, "C7": 0.03}, "work_function_eV": {"clean": 5.01, "with_it": 4.59}, "largest_move_of_a_slab_atom_Å": 0.15, "wavenumbers_cm-1": "552i 59 81 150 200 220 267 296 607 640 721 750 915 995 1027 1053 1174 1201 1294 1314 1359 1442 1445 1726 2474 2851 2941 3006 3009 3018", "structure_Å": "C1 0.00 0.00 1.76; H2 -0.75 -0.44 2.44; H3 0.66 -1.80 1.36; C4 1.28 0.41 2.39; H5 2.13 0.18 1.68; H6 1.34 1.52 2.46; C7 1.58 -0.24 3.74; H8 1.61 -1.33 3.64; H9 0.80 0.01 4.47; H10 2.55 0.10 4.13; Si(s) -0.64 0.52 0.12; Si(s) 1.46 -1.96 0.04"}}, "run_times": ["a search for a fragment's poses with the learned potential PET-MAD (90 atoms): 494 s on 16 vCPUs (AMD EPYC).", "a search for a step's saddles with the learned potential PET-MAD (90 atoms): 1,534 s on 16 vCPUs (Intel Xeon).", "rev-vdW-DF2 search for a saddle and its ends in our DFT code, with the learned potential PET-MAD choosing the steps, 2 runs (90 atoms): 520 to 1,071 s each on 16 vCPUs (AMD EPYC, Intel Xeon).", "rev-vdW-DF2 relaxation of a slab in our DFT code (80 atoms): 40 s on 16 vCPUs (Intel Xeon).", "rev-vdW-DF2 single point on a slab in our DFT code, with a search for lower electronic states, 3 runs (80 to 90 atoms): 38 to 545 s each on 16 vCPUs (AMD EPYC, Intel Xeon).", "r²SCAN+rVV10 single point on a slab in our DFT code, with a search for lower electronic states, 2 runs (80 to 90 atoms): 161 to 477 s each on 16 vCPUs (AMD EPYC, Intel Xeon).", "optB88-vdW single point on a slab in our DFT code, with a search for lower electronic states, 2 runs (80 to 90 atoms): 35 to 165 s each on 16 vCPUs (AMD EPYC, Intel Xeon).", "RPBE single point on a slab in our DFT code, with a search for lower electronic states, 2 runs (80 to 90 atoms): 28 to 43 s each on 16 vCPUs (AMD EPYC).", "searches for saddles and their ends with a learned potential, and not DFT (90 atoms): 20 s on one shared H100.", "rev-vdW-DF2 force constants of an adsorbate by finite differences in our DFT code, 2 runs (90 atoms): 480 to 573 s each on 16 vCPUs (AMD EPYC)."]}